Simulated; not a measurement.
{"series": "on α-cristobalite SiO₂(101) with 4.9 single silanols per nm²: Si(NCO)₄ binds at O–H and loses NCO as HNCO, with or without a helper, whose own adsorption counts in energies from the gas", "what_changes": "the helping molecule", "about": "These values are gathered from the members' own records, and the series may have further members that aren't given here. A pair of members is compared in the methods that have both. The methods disagree on it if two put it in opposite orders, each by more than any stated margin, and it's otherwise too close to tell if one is within that margin. Signs are counted likewise. A percentage is null where the mean size is within the margin. Agreement between methods doesn't show that they're right.", "quantities": [{"quantity": "the barrier from the lowest earlier minimum on the surface to the saddle, in eV", "methods_and_checks": [{"for": ["none", "one H₂O from the gas, which passes the proton on", "one NH₃ from the gas, which passes the proton on"], "about": "Plane-wave PAW DFT on slabs in VASP 6.6.1, with no zero-point terms. A learned potential proposed the structures, r²SCAN+rVV10 converged them, and any other method is a single point on those. This sort of step missed our check against measurements. Against 4 measured apparent activation energies, of silanes with silica's OH and of water with Al–CH₃, with zero-point terms added, r²SCAN+rVV10 was off by 0.27 eV on average (31% of their mean size), and too low in 2. On the same structures the error was 0.26 eV (30%) in HSE06-D3(BJ), 0.28 eV (33%) in rev-vdW-DF2, 0.48 eV (56%) in RPBE. Of 5 differences over 0.3 eV between those cases, r²SCAN+rVV10 had the right sign in 3, and was off by 0.45 eV (55%) on average. One reference was measured in supercritical CO₂, and one is our slope through two measured rates. No barrier of a metal precursor, or on a nitride, was checked. As a rough test of energies, one molecule's ligand exchanges in r²SCAN+rVV10 released this share of a whole cycle's measured heat, which includes the film's condensation: 72% for Al₂O₃. These checks, and any counts of repeated searches, are from calculations in our DFT code, another code. On our DFT code's structures for 81 cases, VASP's barriers and energies differed from that code's by a mean 0.016 eV in r²SCAN+rVV10 (1.4% of their mean size), by 0.009 eV or less in HSE06-D3(BJ) and RPBE (under 1%), and by 0.031 eV in rev-vdW-DF2 (3%). In the 38 quickest of 64 cases that were repeated whole, r²SCAN+rVV10's values differed by a median 0.013 eV (1%). But three of those searches ended with another path or site, and had values up to fourfold, or 1.5 eV, apart. RPBE has no dispersion term, so can put a state that dispersion binds, as it does a large adsorbed molecule, far too high. The methods' agreement is therefore also counted without it. A value “on a cluster” is a hybrid's on the slab, corrected to the named method on a cluster that is cut from it, and so isn't independent of that hybrid's."}, {"for": ["one MeNH₂ from the gas, which passes the proton on"], "about": "Plane-wave PAW DFT on slabs in VASP 6.6.1, with no zero-point terms. A learned potential proposed the structures, r²SCAN+rVV10 converged them, and any other method is a single point on those. This sort of step missed our check against measurements. Against 4 measured apparent activation energies, of silanes with silica's OH and of water with Al–CH₃, with zero-point terms added, r²SCAN+rVV10 was off by 0.27 eV on average (31% of their mean size), and too low in 2. On the same structures the error was 0.26 eV (30%) in HSE06-D3(BJ), 0.28 eV (33%) in rev-vdW-DF2, 0.48 eV (56%) in RPBE. Of 5 differences over 0.3 eV between those cases, r²SCAN+rVV10 had the right sign in 3, and was off by 0.45 eV (55%) on average. One reference was measured in supercritical CO₂, and one is our slope through two measured rates. No barrier of a metal precursor, or on a nitride, was checked. As a rough test of energies, one molecule's ligand exchanges in r²SCAN+rVV10 released this share of a whole cycle's measured heat, which includes the film's condensation: 72% for Al₂O₃. These checks, and any counts of repeated searches, are from calculations in our DFT code, another code. On our DFT code's structures for 81 cases, VASP's barriers and energies differed from that code's by a mean 0.016 eV in r²SCAN+rVV10 (1.4% of their mean size), by 0.009 eV or less in HSE06-D3(BJ) and RPBE (under 1%), and by 0.031 eV in rev-vdW-DF2 (3%). In the 38 quickest of 64 cases that were repeated whole, r²SCAN+rVV10's values differed by a median 0.013 eV (1%). But three of those searches ended with another path or site, and had values up to fourfold, or 1.5 eV, apart. RPBE has no dispersion term, so can put a state that dispersion binds, as it does a large adsorbed molecule, far too high. The methods' agreement is therefore also counted without it."}], "members": [{"member": "none", "note": "Its own record lists a doubt.", "r²SCAN+rVV10": 1.16, "HSE06-D3(BJ)": 1.2, "rev-vdW-DF2": 1.05, "RPBE": 1.46, "ωB97M-V on a cluster": 1.25}, {"member": "one H₂O from the gas, which passes the proton on", "note": "Only a later part of the step has a saddle."}, {"member": "one MeNH₂ from the gas, which passes the proton on", "note": "Its own record lists a doubt. Its barrier is out of a deeper well, in which a bond has already changed. Its saddle is very loose, or another motion's.", "r²SCAN+rVV10": 0.59, "HSE06-D3(BJ)": 0.59, "rev-vdW-DF2": 0.59, "RPBE": 0.64}, {"member": "one NH₃ from the gas, which passes the proton on", "note": "Its own record lists a doubt. Its barrier is out of a deeper well, in which a bond has already changed.", "r²SCAN+rVV10": 0.55, "HSE06-D3(BJ)": 0.55, "rev-vdW-DF2": 0.57, "RPBE": 0.84, "ωB97M-V on a cluster": 0.58}], "agreement": {"margin": 0.03, "all methods but RPBE and ωB97M-V on a cluster": {"on_each_member's_sign": {"agree": 3, "disagree": 0}, "on_each_pair's_order": {"agree": 2, "disagree": 0, "too_close_to_tell": 1}}, "all methods": {"on_each_member's_sign": {"agree": 3, "disagree": 0}, "on_each_pair's_order": {"agree": 2, "disagree": 1}}, "HSE06-D3(BJ) against r²SCAN+rVV10": {"on_each_member's_sign": {"agree": 3, "disagree": 0}, "on_each_pair's_order": {"agree": 3, "disagree": 0}, "mean_difference": 0.0133, "mean_absolute_difference_as_percent_of_the_mean_size": 1.7, "mean_absolute_difference_in_changes_between_members_as_percent_of_their_mean_size": 6.6}, "rev-vdW-DF2 against r²SCAN+rVV10": {"on_each_member's_sign": {"agree": 3, "disagree": 0}, "on_each_pair's_order": {"agree": 2, "disagree": 0, "too_close_to_tell": 1}, "mean_difference": -0.03, "mean_absolute_difference_as_percent_of_the_mean_size": 5.7, "mean_absolute_difference_in_changes_between_members_as_percent_of_their_mean_size": 21.3}, "RPBE against r²SCAN+rVV10": {"on_each_member's_sign": {"agree": 3, "disagree": 0}, "on_each_pair's_order": {"agree": 2, "disagree": 1}, "mean_difference": 0.213, "mean_absolute_difference_as_percent_of_the_mean_size": 27.8, "mean_absolute_difference_in_changes_between_members_as_percent_of_their_mean_size": 41.0}, "ωB97M-V on a cluster against r²SCAN+rVV10": {"on_each_member's_sign": {"agree": 2, "disagree": 0}, "on_each_pair's_order": {"agree": 1, "disagree": 0}, "mean_difference": 0.06, "mean_absolute_difference_as_percent_of_the_mean_size": 7.0, "mean_absolute_difference_in_changes_between_members_as_percent_of_their_mean_size": 9.8}}}, {"quantity": "the largest rise on the whole way from the reactants to the products, any desorption included, in eV", "methods_and_checks": [{"for": ["none", "one H₂O from the gas, which passes the proton on", "one NH₃ from the gas, which passes the proton on"], "about": "Plane-wave PAW DFT on slabs in VASP 6.6.1, with no zero-point terms. A learned potential proposed the structures, r²SCAN+rVV10 converged them, and any other method is a single point on those. This sort of step missed our check against measurements. Against 4 measured apparent activation energies, of silanes with silica's OH and of water with Al–CH₃, with zero-point terms added, r²SCAN+rVV10 was off by 0.27 eV on average (31% of their mean size), and too low in 2. On the same structures the error was 0.26 eV (30%) in HSE06-D3(BJ), 0.28 eV (33%) in rev-vdW-DF2, 0.48 eV (56%) in RPBE. Of 5 differences over 0.3 eV between those cases, r²SCAN+rVV10 had the right sign in 3, and was off by 0.45 eV (55%) on average. One reference was measured in supercritical CO₂, and one is our slope through two measured rates. No barrier of a metal precursor, or on a nitride, was checked. As a rough test of energies, one molecule's ligand exchanges in r²SCAN+rVV10 released this share of a whole cycle's measured heat, which includes the film's condensation: 72% for Al₂O₃. These checks, and any counts of repeated searches, are from calculations in our DFT code, another code. On our DFT code's structures for 81 cases, VASP's barriers and energies differed from that code's by a mean 0.016 eV in r²SCAN+rVV10 (1.4% of their mean size), by 0.009 eV or less in HSE06-D3(BJ) and RPBE (under 1%), and by 0.031 eV in rev-vdW-DF2 (3%). In the 38 quickest of 64 cases that were repeated whole, r²SCAN+rVV10's values differed by a median 0.013 eV (1%). But three of those searches ended with another path or site, and had values up to fourfold, or 1.5 eV, apart. RPBE has no dispersion term, so can put a state that dispersion binds, as it does a large adsorbed molecule, far too high. The methods' agreement is therefore also counted without it. A value “on a cluster” is a hybrid's on the slab, corrected to the named method on a cluster that is cut from it, and so isn't independent of that hybrid's."}, {"for": ["one MeNH₂ from the gas, which passes the proton on"], "about": "Plane-wave PAW DFT on slabs in VASP 6.6.1, with no zero-point terms. A learned potential proposed the structures, r²SCAN+rVV10 converged them, and any other method is a single point on those. This sort of step missed our check against measurements. Against 4 measured apparent activation energies, of silanes with silica's OH and of water with Al–CH₃, with zero-point terms added, r²SCAN+rVV10 was off by 0.27 eV on average (31% of their mean size), and too low in 2. On the same structures the error was 0.26 eV (30%) in HSE06-D3(BJ), 0.28 eV (33%) in rev-vdW-DF2, 0.48 eV (56%) in RPBE. Of 5 differences over 0.3 eV between those cases, r²SCAN+rVV10 had the right sign in 3, and was off by 0.45 eV (55%) on average. One reference was measured in supercritical CO₂, and one is our slope through two measured rates. No barrier of a metal precursor, or on a nitride, was checked. As a rough test of energies, one molecule's ligand exchanges in r²SCAN+rVV10 released this share of a whole cycle's measured heat, which includes the film's condensation: 72% for Al₂O₃. These checks, and any counts of repeated searches, are from calculations in our DFT code, another code. On our DFT code's structures for 81 cases, VASP's barriers and energies differed from that code's by a mean 0.016 eV in r²SCAN+rVV10 (1.4% of their mean size), by 0.009 eV or less in HSE06-D3(BJ) and RPBE (under 1%), and by 0.031 eV in rev-vdW-DF2 (3%). In the 38 quickest of 64 cases that were repeated whole, r²SCAN+rVV10's values differed by a median 0.013 eV (1%). But three of those searches ended with another path or site, and had values up to fourfold, or 1.5 eV, apart. RPBE has no dispersion term, so can put a state that dispersion binds, as it does a large adsorbed molecule, far too high. The methods' agreement is therefore also counted without it."}], "members": [{"member": "none", "note": "Its own record lists a doubt.", "r²SCAN+rVV10": 1.16, "HSE06-D3(BJ)": 1.2, "rev-vdW-DF2": 1.05, "RPBE": 1.69, "ωB97M-V on a cluster": 1.25}, {"member": "one H₂O from the gas, which passes the proton on", "note": "Only a later part of the step has a saddle."}, {"member": "one MeNH₂ from the gas, which passes the proton on", "note": "Its own record lists a doubt. Its barrier is out of a deeper well, in which a bond has already changed.", "r²SCAN+rVV10": 1.48, "HSE06-D3(BJ)": 1.38, "rev-vdW-DF2": 1.34, "RPBE": 0.64}, {"member": "one NH₃ from the gas, which passes the proton on", "note": "Its own record lists a doubt. Its barrier is out of a deeper well, in which a bond has already changed.", "r²SCAN+rVV10": 1.22, "HSE06-D3(BJ)": 1.13, "rev-vdW-DF2": 1.11, "RPBE": 0.84, "ωB97M-V on a cluster": 1.1}], "agreement": {"margin": 0.03, "all methods but RPBE and ωB97M-V on a cluster": {"on_each_member's_sign": {"agree": 3, "disagree": 0}, "on_each_pair's_order": {"agree": 2, "disagree": 1}}, "all methods": {"on_each_member's_sign": {"agree": 3, "disagree": 0}, "on_each_pair's_order": {"agree": 0, "disagree": 3}}, "HSE06-D3(BJ) against r²SCAN+rVV10": {"on_each_member's_sign": {"agree": 3, "disagree": 0}, "on_each_pair's_order": {"agree": 2, "disagree": 1}, "mean_difference": -0.05, "mean_absolute_difference_as_percent_of_the_mean_size": 6.0, "mean_absolute_difference_in_changes_between_members_as_percent_of_their_mean_size": 43.8}, "rev-vdW-DF2 against r²SCAN+rVV10": {"on_each_member's_sign": {"agree": 3, "disagree": 0}, "on_each_pair's_order": {"agree": 3, "disagree": 0}, "mean_difference": -0.12, "mean_absolute_difference_as_percent_of_the_mean_size": 9.3, "mean_absolute_difference_in_changes_between_members_as_percent_of_their_mean_size": 9.4}, "RPBE against r²SCAN+rVV10": {"on_each_member's_sign": {"agree": 3, "disagree": 0}, "on_each_pair's_order": {"agree": 0, "disagree": 3}, "mean_difference": -0.23, "mean_absolute_difference_as_percent_of_the_mean_size": 45.3, "mean_absolute_difference_in_changes_between_members_as_percent_of_their_mean_size": 428.1}, "ωB97M-V on a cluster against r²SCAN+rVV10": {"on_each_member's_sign": {"agree": 2, "disagree": 0}, "on_each_pair's_order": {"agree": 0, "disagree": 1}, "mean_difference": -0.015, "mean_absolute_difference_as_percent_of_the_mean_size": 8.8, "mean_absolute_difference_in_changes_between_members_as_percent_of_their_mean_size": 350.0}}}, {"quantity": "the saddle's energy from the gas, in eV", "methods_and_checks": [{"for": ["none", "one H₂O from the gas, which passes the proton on", "one NH₃ from the gas, which passes the proton on"], "about": "Plane-wave PAW DFT on slabs in VASP 6.6.1, with no zero-point terms. A learned potential proposed the structures, r²SCAN+rVV10 converged them, and any other method is a single point on those. This sort of step missed our check against measurements. Against 4 measured apparent activation energies, of silanes with silica's OH and of water with Al–CH₃, with zero-point terms added, r²SCAN+rVV10 was off by 0.27 eV on average (31% of their mean size), and too low in 2. On the same structures the error was 0.26 eV (30%) in HSE06-D3(BJ), 0.28 eV (33%) in rev-vdW-DF2, 0.48 eV (56%) in RPBE. Of 5 differences over 0.3 eV between those cases, r²SCAN+rVV10 had the right sign in 3, and was off by 0.45 eV (55%) on average. One reference was measured in supercritical CO₂, and one is our slope through two measured rates. No barrier of a metal precursor, or on a nitride, was checked. As a rough test of energies, one molecule's ligand exchanges in r²SCAN+rVV10 released this share of a whole cycle's measured heat, which includes the film's condensation: 72% for Al₂O₃. These checks, and any counts of repeated searches, are from calculations in our DFT code, another code. On our DFT code's structures for 81 cases, VASP's barriers and energies differed from that code's by a mean 0.016 eV in r²SCAN+rVV10 (1.4% of their mean size), by 0.009 eV or less in HSE06-D3(BJ) and RPBE (under 1%), and by 0.031 eV in rev-vdW-DF2 (3%). In the 38 quickest of 64 cases that were repeated whole, r²SCAN+rVV10's values differed by a median 0.013 eV (1%). But three of those searches ended with another path or site, and had values up to fourfold, or 1.5 eV, apart. RPBE has no dispersion term, so can put a state that dispersion binds, as it does a large adsorbed molecule, far too high. The methods' agreement is therefore also counted without it. A value “on a cluster” is a hybrid's on the slab, corrected to the named method on a cluster that is cut from it, and so isn't independent of that hybrid's."}, {"for": ["one MeNH₂ from the gas, which passes the proton on"], "about": "Plane-wave PAW DFT on slabs in VASP 6.6.1, with no zero-point terms. A learned potential proposed the structures, r²SCAN+rVV10 converged them, and any other method is a single point on those. This sort of step missed our check against measurements. Against 4 measured apparent activation energies, of silanes with silica's OH and of water with Al–CH₃, with zero-point terms added, r²SCAN+rVV10 was off by 0.27 eV on average (31% of their mean size), and too low in 2. On the same structures the error was 0.26 eV (30%) in HSE06-D3(BJ), 0.28 eV (33%) in rev-vdW-DF2, 0.48 eV (56%) in RPBE. Of 5 differences over 0.3 eV between those cases, r²SCAN+rVV10 had the right sign in 3, and was off by 0.45 eV (55%) on average. One reference was measured in supercritical CO₂, and one is our slope through two measured rates. No barrier of a metal precursor, or on a nitride, was checked. As a rough test of energies, one molecule's ligand exchanges in r²SCAN+rVV10 released this share of a whole cycle's measured heat, which includes the film's condensation: 72% for Al₂O₃. These checks, and any counts of repeated searches, are from calculations in our DFT code, another code. On our DFT code's structures for 81 cases, VASP's barriers and energies differed from that code's by a mean 0.016 eV in r²SCAN+rVV10 (1.4% of their mean size), by 0.009 eV or less in HSE06-D3(BJ) and RPBE (under 1%), and by 0.031 eV in rev-vdW-DF2 (3%). In the 38 quickest of 64 cases that were repeated whole, r²SCAN+rVV10's values differed by a median 0.013 eV (1%). But three of those searches ended with another path or site, and had values up to fourfold, or 1.5 eV, apart. RPBE has no dispersion term, so can put a state that dispersion binds, as it does a large adsorbed molecule, far too high. The methods' agreement is therefore also counted without it."}], "members": [{"member": "none", "note": "Its own record lists a doubt.", "r²SCAN+rVV10": 0.26, "HSE06-D3(BJ)": 0.23, "rev-vdW-DF2": 0.32, "RPBE": 1.69, "ωB97M-V on a cluster": 0.31}, {"member": "one H₂O from the gas, which passes the proton on", "note": "Only a later part of the step has a saddle."}, {"member": "one MeNH₂ from the gas, which passes the proton on", "note": "Its own record lists a doubt. Its barrier is out of a deeper well, in which a bond has already changed.", "r²SCAN+rVV10": -1.36, "HSE06-D3(BJ)": -1.29, "rev-vdW-DF2": -1.21, "RPBE": 0.59}, {"member": "one NH₃ from the gas, which passes the proton on", "note": "Its own record lists a doubt. Its barrier is out of a deeper well, in which a bond has already changed.", "r²SCAN+rVV10": -1.26, "HSE06-D3(BJ)": -1.19, "rev-vdW-DF2": -1.08, "RPBE": 0.63, "ωB97M-V on a cluster": -1.14}], "agreement": {"margin": 0.03, "all methods but RPBE and ωB97M-V on a cluster": {"on_each_member's_sign": {"agree": 3, "disagree": 0}, "on_each_pair's_order": {"agree": 3, "disagree": 0}}, "all methods": {"on_each_member's_sign": {"agree": 1, "disagree": 2}, "on_each_pair's_order": {"agree": 3, "disagree": 0}}, "HSE06-D3(BJ) against r²SCAN+rVV10": {"on_each_member's_sign": {"agree": 3, "disagree": 0}, "on_each_pair's_order": {"agree": 3, "disagree": 0}, "mean_difference": 0.0367, "mean_absolute_difference_as_percent_of_the_mean_size": 5.9, "mean_absolute_difference_in_changes_between_members_as_percent_of_their_mean_size": 6.2}, "rev-vdW-DF2 against r²SCAN+rVV10": {"on_each_member's_sign": {"agree": 3, "disagree": 0}, "on_each_pair's_order": {"agree": 3, "disagree": 0}, "mean_difference": 0.13, "mean_absolute_difference_as_percent_of_the_mean_size": 13.5, "mean_absolute_difference_in_changes_between_members_as_percent_of_their_mean_size": 7.4}, "RPBE against r²SCAN+rVV10": {"on_each_member's_sign": {"agree": 1, "disagree": 2}, "on_each_pair's_order": {"agree": 3, "disagree": 0}, "mean_difference": 1.76, "mean_absolute_difference_as_percent_of_the_mean_size": 183.0, "mean_absolute_difference_in_changes_between_members_as_percent_of_their_mean_size": 32.1}, "ωB97M-V on a cluster against r²SCAN+rVV10": {"on_each_member's_sign": {"agree": 2, "disagree": 0}, "on_each_pair's_order": {"agree": 1, "disagree": 0}, "mean_difference": 0.085, "mean_absolute_difference_as_percent_of_the_mean_size": 11.2, "mean_absolute_difference_in_changes_between_members_as_percent_of_their_mean_size": 4.6}}}, {"quantity": "the adsorption energy, in eV", "methods_and_checks": [{"for": ["none", "one H₂O from the gas, which passes the proton on", "one NH₃ from the gas, which passes the proton on"], "about": "Plane-wave PAW DFT on slabs in VASP 6.6.1, with no zero-point terms. A learned potential proposed the structures, r²SCAN+rVV10 converged them, and any other method is a single point on those. This sort of step missed our check against measurements. Against 4 measured apparent activation energies, of silanes with silica's OH and of water with Al–CH₃, with zero-point terms added, r²SCAN+rVV10 was off by 0.27 eV on average (31% of their mean size), and too low in 2. On the same structures the error was 0.26 eV (30%) in HSE06-D3(BJ), 0.28 eV (33%) in rev-vdW-DF2, 0.48 eV (56%) in RPBE. Of 5 differences over 0.3 eV between those cases, r²SCAN+rVV10 had the right sign in 3, and was off by 0.45 eV (55%) on average. One reference was measured in supercritical CO₂, and one is our slope through two measured rates. No barrier of a metal precursor, or on a nitride, was checked. As a rough test of energies, one molecule's ligand exchanges in r²SCAN+rVV10 released this share of a whole cycle's measured heat, which includes the film's condensation: 72% for Al₂O₃. These checks, and any counts of repeated searches, are from calculations in our DFT code, another code. On our DFT code's structures for 81 cases, VASP's barriers and energies differed from that code's by a mean 0.016 eV in r²SCAN+rVV10 (1.4% of their mean size), by 0.009 eV or less in HSE06-D3(BJ) and RPBE (under 1%), and by 0.031 eV in rev-vdW-DF2 (3%). In the 38 quickest of 64 cases that were repeated whole, r²SCAN+rVV10's values differed by a median 0.013 eV (1%). But three of those searches ended with another path or site, and had values up to fourfold, or 1.5 eV, apart. RPBE has no dispersion term, so can put a state that dispersion binds, as it does a large adsorbed molecule, far too high. The methods' agreement is therefore also counted without it. A value “on a cluster” is a hybrid's on the slab, corrected to the named method on a cluster that is cut from it, and so isn't independent of that hybrid's."}, {"for": ["one MeNH₂ from the gas, which passes the proton on"], "about": "Plane-wave PAW DFT on slabs in VASP 6.6.1, with no zero-point terms. A learned potential proposed the structures, r²SCAN+rVV10 converged them, and any other method is a single point on those. This sort of step missed our check against measurements. Against 4 measured apparent activation energies, of silanes with silica's OH and of water with Al–CH₃, with zero-point terms added, r²SCAN+rVV10 was off by 0.27 eV on average (31% of their mean size), and too low in 2. On the same structures the error was 0.26 eV (30%) in HSE06-D3(BJ), 0.28 eV (33%) in rev-vdW-DF2, 0.48 eV (56%) in RPBE. Of 5 differences over 0.3 eV between those cases, r²SCAN+rVV10 had the right sign in 3, and was off by 0.45 eV (55%) on average. One reference was measured in supercritical CO₂, and one is our slope through two measured rates. No barrier of a metal precursor, or on a nitride, was checked. As a rough test of energies, one molecule's ligand exchanges in r²SCAN+rVV10 released this share of a whole cycle's measured heat, which includes the film's condensation: 72% for Al₂O₃. These checks, and any counts of repeated searches, are from calculations in our DFT code, another code. On our DFT code's structures for 81 cases, VASP's barriers and energies differed from that code's by a mean 0.016 eV in r²SCAN+rVV10 (1.4% of their mean size), by 0.009 eV or less in HSE06-D3(BJ) and RPBE (under 1%), and by 0.031 eV in rev-vdW-DF2 (3%). In the 38 quickest of 64 cases that were repeated whole, r²SCAN+rVV10's values differed by a median 0.013 eV (1%). But three of those searches ended with another path or site, and had values up to fourfold, or 1.5 eV, apart. RPBE has no dispersion term, so can put a state that dispersion binds, as it does a large adsorbed molecule, far too high. The methods' agreement is therefore also counted without it."}], "members": [{"member": "none", "note": "Its own record lists a doubt.", "r²SCAN+rVV10": -0.9, "HSE06-D3(BJ)": -0.96, "rev-vdW-DF2": -0.73, "RPBE": 0.23, "ωB97M-V on a cluster": -0.95}, {"member": "one H₂O from the gas, which passes the proton on", "note": "Its own record lists a doubt. Its path starts with one bond already parted, for which no saddle was located.", "r²SCAN+rVV10": -1.61, "HSE06-D3(BJ)": -1.6, "rev-vdW-DF2": -1.39, "RPBE": -0.22, "ωB97M-V on a cluster": -1.59}, {"member": "one MeNH₂ from the gas, which passes the proton on", "note": "Its own record lists a doubt. Its barrier is out of a deeper well, in which a bond has already changed.", "r²SCAN+rVV10": -1.77, "HSE06-D3(BJ)": -1.82, "rev-vdW-DF2": -1.59, "RPBE": -0.05}, {"member": "one NH₃ from the gas, which passes the proton on", "note": "Its own record lists a doubt. Its barrier is out of a deeper well, in which a bond has already changed.", "r²SCAN+rVV10": -1.58, "HSE06-D3(BJ)": -1.63, "rev-vdW-DF2": -1.41, "RPBE": -0.21, "ωB97M-V on a cluster": -1.61}], "agreement": {"margin": 0.03, "all methods but RPBE and ωB97M-V on a cluster": {"on_each_member's_sign": {"agree": 4, "disagree": 0}, "on_each_pair's_order": {"agree": 5, "disagree": 0, "too_close_to_tell": 1}}, "all methods": {"on_each_member's_sign": {"agree": 3, "disagree": 1}, "on_each_pair's_order": {"agree": 3, "disagree": 2, "too_close_to_tell": 1}}, "HSE06-D3(BJ) against r²SCAN+rVV10": {"on_each_member's_sign": {"agree": 4, "disagree": 0}, "on_each_pair's_order": {"agree": 5, "disagree": 0, "too_close_to_tell": 1}, "mean_difference": -0.0375, "mean_absolute_difference_as_percent_of_the_mean_size": 2.9, "mean_absolute_difference_in_changes_between_members_as_percent_of_their_mean_size": 8.0}, "rev-vdW-DF2 against r²SCAN+rVV10": {"on_each_member's_sign": {"agree": 4, "disagree": 0}, "on_each_pair's_order": {"agree": 5, "disagree": 0, "too_close_to_tell": 1}, "mean_difference": 0.185, "mean_absolute_difference_as_percent_of_the_mean_size": 12.6, "mean_absolute_difference_in_changes_between_members_as_percent_of_their_mean_size": 6.1}, "RPBE against r²SCAN+rVV10": {"on_each_member's_sign": {"agree": 3, "disagree": 1}, "on_each_pair's_order": {"agree": 3, "disagree": 2, "too_close_to_tell": 1}, "mean_difference": 1.4, "mean_absolute_difference_as_percent_of_the_mean_size": 95.7, "mean_absolute_difference_in_changes_between_members_as_percent_of_their_mean_size": 67.8}, "ωB97M-V on a cluster against r²SCAN+rVV10": {"on_each_member's_sign": {"agree": 3, "disagree": 0}, "on_each_pair's_order": {"agree": 2, "disagree": 0, "too_close_to_tell": 1}, "mean_difference": -0.02, "mean_absolute_difference_as_percent_of_the_mean_size": 2.4, "mean_absolute_difference_in_changes_between_members_as_percent_of_their_mean_size": 9.9}}}, {"quantity": "the reaction energy, in eV", "methods_and_checks": [{"for": ["none", "one H₂O from the gas, which passes the proton on", "one NH₃ from the gas, which passes the proton on"], "about": "Plane-wave PAW DFT on slabs in VASP 6.6.1, with no zero-point terms. A learned potential proposed the structures, r²SCAN+rVV10 converged them, and any other method is a single point on those. This sort of step missed our check against measurements. Against 4 measured apparent activation energies, of silanes with silica's OH and of water with Al–CH₃, with zero-point terms added, r²SCAN+rVV10 was off by 0.27 eV on average (31% of their mean size), and too low in 2. On the same structures the error was 0.26 eV (30%) in HSE06-D3(BJ), 0.28 eV (33%) in rev-vdW-DF2, 0.48 eV (56%) in RPBE. Of 5 differences over 0.3 eV between those cases, r²SCAN+rVV10 had the right sign in 3, and was off by 0.45 eV (55%) on average. One reference was measured in supercritical CO₂, and one is our slope through two measured rates. No barrier of a metal precursor, or on a nitride, was checked. As a rough test of energies, one molecule's ligand exchanges in r²SCAN+rVV10 released this share of a whole cycle's measured heat, which includes the film's condensation: 72% for Al₂O₃. These checks, and any counts of repeated searches, are from calculations in our DFT code, another code. On our DFT code's structures for 81 cases, VASP's barriers and energies differed from that code's by a mean 0.016 eV in r²SCAN+rVV10 (1.4% of their mean size), by 0.009 eV or less in HSE06-D3(BJ) and RPBE (under 1%), and by 0.031 eV in rev-vdW-DF2 (3%). In the 38 quickest of 64 cases that were repeated whole, r²SCAN+rVV10's values differed by a median 0.013 eV (1%). But three of those searches ended with another path or site, and had values up to fourfold, or 1.5 eV, apart. RPBE has no dispersion term, so can put a state that dispersion binds, as it does a large adsorbed molecule, far too high. The methods' agreement is therefore also counted without it. A value “on a cluster” is a hybrid's on the slab, corrected to the named method on a cluster that is cut from it, and so isn't independent of that hybrid's."}, {"for": ["one MeNH₂ from the gas, which passes the proton on"], "about": "Plane-wave PAW DFT on slabs in VASP 6.6.1, with no zero-point terms. A learned potential proposed the structures, r²SCAN+rVV10 converged them, and any other method is a single point on those. This sort of step missed our check against measurements. Against 4 measured apparent activation energies, of silanes with silica's OH and of water with Al–CH₃, with zero-point terms added, r²SCAN+rVV10 was off by 0.27 eV on average (31% of their mean size), and too low in 2. On the same structures the error was 0.26 eV (30%) in HSE06-D3(BJ), 0.28 eV (33%) in rev-vdW-DF2, 0.48 eV (56%) in RPBE. Of 5 differences over 0.3 eV between those cases, r²SCAN+rVV10 had the right sign in 3, and was off by 0.45 eV (55%) on average. One reference was measured in supercritical CO₂, and one is our slope through two measured rates. No barrier of a metal precursor, or on a nitride, was checked. As a rough test of energies, one molecule's ligand exchanges in r²SCAN+rVV10 released this share of a whole cycle's measured heat, which includes the film's condensation: 72% for Al₂O₃. These checks, and any counts of repeated searches, are from calculations in our DFT code, another code. On our DFT code's structures for 81 cases, VASP's barriers and energies differed from that code's by a mean 0.016 eV in r²SCAN+rVV10 (1.4% of their mean size), by 0.009 eV or less in HSE06-D3(BJ) and RPBE (under 1%), and by 0.031 eV in rev-vdW-DF2 (3%). In the 38 quickest of 64 cases that were repeated whole, r²SCAN+rVV10's values differed by a median 0.013 eV (1%). But three of those searches ended with another path or site, and had values up to fourfold, or 1.5 eV, apart. RPBE has no dispersion term, so can put a state that dispersion binds, as it does a large adsorbed molecule, far too high. The methods' agreement is therefore also counted without it."}], "members": [{"member": "none", "note": "Its own record lists a doubt.", "r²SCAN+rVV10": -0.87, "HSE06-D3(BJ)": -0.94, "rev-vdW-DF2": -0.74, "RPBE": -0.09}, {"member": "one H₂O from the gas, which passes the proton on", "note": "Its own record lists a doubt.", "r²SCAN+rVV10": -0.85, "HSE06-D3(BJ)": -0.93, "rev-vdW-DF2": -0.73, "RPBE": -0.11, "ωB97M-V on a cluster": -0.96}, {"member": "one MeNH₂ from the gas, which passes the proton on", "note": "Its own record lists a doubt. In RPBE another of its products lies lower. Its barrier is out of a deeper well, in which a bond has already changed.", "r²SCAN+rVV10": -0.88, "HSE06-D3(BJ)": -0.96, "rev-vdW-DF2": -0.76, "RPBE": -0.14}, {"member": "one NH₃ from the gas, which passes the proton on", "note": "Its own record lists a doubt. Its barrier is out of a deeper well, in which a bond has already changed.", "r²SCAN+rVV10": -0.89, "HSE06-D3(BJ)": -0.95, "rev-vdW-DF2": -0.76, "RPBE": -0.13}], "agreement": {"margin": 0.03, "all methods but RPBE and ωB97M-V on a cluster": {"on_each_member's_sign": {"agree": 4, "disagree": 0}, "on_each_pair's_order": {"agree": 0, "disagree": 0, "too_close_to_tell": 6}}, "all methods": {"on_each_member's_sign": {"agree": 4, "disagree": 0}, "on_each_pair's_order": {"agree": 0, "disagree": 0, "too_close_to_tell": 6}}, "HSE06-D3(BJ) against r²SCAN+rVV10": {"on_each_member's_sign": {"agree": 4, "disagree": 0}, "on_each_pair's_order": {"agree": 0, "disagree": 0, "too_close_to_tell": 6}, "mean_difference": -0.0725, "mean_absolute_difference_as_percent_of_the_mean_size": 8.3, "mean_absolute_difference_in_changes_between_members_as_percent_of_their_mean_size": null}, "rev-vdW-DF2 against r²SCAN+rVV10": {"on_each_member's_sign": {"agree": 4, "disagree": 0}, "on_each_pair's_order": {"agree": 0, "disagree": 0, "too_close_to_tell": 6}, "mean_difference": 0.125, "mean_absolute_difference_as_percent_of_the_mean_size": 14.3, "mean_absolute_difference_in_changes_between_members_as_percent_of_their_mean_size": null}, "RPBE against r²SCAN+rVV10": {"on_each_member's_sign": {"agree": 4, "disagree": 0}, "on_each_pair's_order": {"agree": 0, "disagree": 0, "too_close_to_tell": 6}, "mean_difference": 0.755, "mean_absolute_difference_as_percent_of_the_mean_size": 86.5, "mean_absolute_difference_in_changes_between_members_as_percent_of_their_mean_size": null}}}]}